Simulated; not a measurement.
{"formula": "MgSe", "space_group": "Pmmn", "property": "band gap", "method": {"name": "HSE06, without phonons or spin–orbit coupling, but for the values that name the coupling", "program": "dft", "known_error": "In our tests on 150 semiconductors to which it gave 1 to 4 eV, HSE06 missed the measured gap by 0.3 eV on average, and was up to about 1 eV too narrow in ionic ones."}, "notes": ["In our tests on 16 gaps under 4 eV, HSE06 with the coupling was 0.2 eV narrower than measured on average, and it can be 1 eV narrower in an ionic crystal."], "values": {"band_gap_eV": 3.62, "gap_type": "direct", "valence_top_at": "Γ", "conduction_bottom_at": "Γ", "least_direct_gap_eV": 3.62, "band_gap_with_spin_orbit_eV": 3.55}, "measured": ["Measured on MgSe (zinc blende, F-43m): band gap 4.05 eV (300 K).", "Measured on MgSe (zincblende, F-43m): band gap 4.0 eV."], "structure": {"origin_choice": 2, "cell": {"a": 4.213, "b": 13.023, "c": 6.063}, "sites": [["Mg", "2a", 0.25, 0.25, 0.0686], ["Mg", "4e", 0.25, 0.599, 0.4368], ["Se", "2b", 0.25, 0.75, 0.1693], ["Se", "4e", 0.25, 0.0923, 0.3188]], "relaxed_in": "r²SCAN+rVV10", "starting_structure": "a calculated one from the Alexandria database"}, "ground_state": {"method": "r²SCAN+rVV10", "program": "dft", "energy_above_hull_meV_per_atom": 100, "band_gap_eV": 3.24, "magnetic_order": "none"}, "notes_on_the_results": {"notes": ["The gap with spin–orbit coupling is HSE06's, less the 0.07 eV that the coupling takes from the gap in r²SCAN on this structure.", "The remaining notes are on the crystal's structure and ground state.", "The crystal lies 100 meV per atom above another structure of this formula, a measured one (COD 9008673) in space group Fm-3m."]}, "run_times": {"this_property": ["HSE06 single point with band energies (12 atoms, 18 k-points, bands at 6 k-points): 13 s on 16 vCPUs (AMD EPYC).", "r²SCAN single point, 2 runs (12 atoms): 4 s (30 k-points) and 12 s (120 k-points) on 4 vCPUs (AMD EPYC).", "r²SCAN single point with band energies (12 atoms, 30 k-points, bands at 72 k-points): 11 s on 16 vCPUs (AMD EPYC).", "r²SCAN single point with band energies (12 atoms, 30 k-points, bands at 4 k-points): 7 s on 4 vCPUs (AMD EPYC).", "r²SCAN+SOC single point with band energies (12 atoms, 30 k-points, with a search for the band edges over many further k-points): 17 s on 16 vCPUs (AMD EPYC).", "Together these used 12 vCPU-minutes.", "Of these, the runs added for a study of the band edges with spin–orbit coupling (methods run: r²SCAN, r²SCAN+SOC) used 9.0 vCPU-minutes.", "A calculation may also rest on runs that weren't added for it."]}}